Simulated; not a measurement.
{"formula": "MgCdZn2O4", "space_group": "I-42m", "property": "infrared spectrum", "method": {"name": "r²SCAN, from the harmonic vibrations at Γ and the Born charges", "program": "dft", "known_error": "In our tests of r²SCAN on 200 measured infrared and Raman lines of 41 crystals, half of the frequencies were within 1.6% and nine in ten within 7%, soft ones worst, but no intensity was compared with a measurement."}, "notes": ["By symmetry, the optical modes are 2A1 + 2B1, seen in Raman spectra alone; 4B2 + 6E, seen in both Raman and infrared spectra; and A2, seen in neither.", "Only a few kinds of bond are examined in naming a mode's motion, so it may also stretch others.", "The lines are at their harmonic, transverse frequencies. Stability away from Γ wasn't calculated. Intensities are areas, averaged over directions and for a mole of the formula as it's written. A relative one has the largest as 100, and is null where symmetry forbids the line. Brackets give the direction of the field that is absorbed. Only the main shares of the kinetic energy are given.", "The remaining notes are on the crystal's structure and ground state.", "The gap of an oxide of Zn, Cd, In or tetravalent Sn in r²SCAN is often half the real one."], "values": {"infrared_active_lines": 10, "strongest_line_cm-1": 406, "its_intensity_km_per_mol": 1951, "total_intensity_km_per_mol": 4065, "highest_polar_longitudinal_frequency_cm-1": 610, "lines": [{"frequency_cm-1": 112, "symmetry": "E (⊥ c)", "relative_intensity": 0, "raman_active": true, "kinetic_energy": "Cd 50%, Zn 40%"}, {"frequency_cm-1": 137, "symmetry": "B2 (∥ c)", "relative_intensity": 0, "raman_active": true, "kinetic_energy": "Cd 60%, Zn 16%"}, {"frequency_cm-1": 143, "symmetry": "B1", "relative_intensity": null, "raman_active": true, "kinetic_energy": "Zn 95%"}, {"frequency_cm-1": 190, "symmetry": "E (⊥ c)", "relative_intensity": 0, "raman_active": true, "kinetic_energy": "Zn 81%"}, {"frequency_cm-1": 284, "symmetry": "E (⊥ c)", "relative_intensity": 10, "raman_active": true, "kinetic_energy": "Mg 42%, Zn 25%, O 23%"}, {"frequency_cm-1": 300, "symmetry": "B2 (∥ c)", "relative_intensity": 13, "raman_active": true, "kinetic_energy": "Zn 44%, Mg 28%, O 27%"}, {"frequency_cm-1": 406, "symmetry": "E (⊥ c)", "relative_intensity": 100, "raman_active": true, "kinetic_energy": "O 80%", "motion": "stretches Zn–O"}, {"frequency_cm-1": 412, "symmetry": "B2 (∥ c)", "relative_intensity": 42, "raman_active": true, "kinetic_energy": "O 73%, Mg 22%"}, {"frequency_cm-1": 434, "symmetry": "E (⊥ c)", "relative_intensity": 7, "raman_active": true, "kinetic_energy": "O 90%", "motion": "stretches Zn–O"}, {"frequency_cm-1": 462, "symmetry": "B1", "relative_intensity": null, "raman_active": true, "kinetic_energy": "O 95%", "motion": "stretches Zn–O"}, {"frequency_cm-1": 487, "symmetry": "A1", "relative_intensity": null, "raman_active": true, "kinetic_energy": "O 100%"}, {"frequency_cm-1": 505, "symmetry": "A2", "relative_intensity": null, "raman_active": false, "kinetic_energy": "O 100%", "motion": "stretches Zn–O"}, {"frequency_cm-1": 525, "symmetry": "A1", "relative_intensity": null, "raman_active": true, "kinetic_energy": "O 100%", "motion": "stretches Mg–O and Zn–O"}, {"frequency_cm-1": 528, "symmetry": "E (⊥ c)", "relative_intensity": 22, "raman_active": true, "kinetic_energy": "O 68%, Mg 31%", "motion": "stretches Mg–O"}, {"frequency_cm-1": 553, "symmetry": "B2 (∥ c)", "relative_intensity": 12, "raman_active": true, "kinetic_energy": "O 69%, Mg 31%", "motion": "stretches Mg–O"}]}, "structure": {"cell": {"a": 4.715, "c": 9.195}, "sites": [["Mg", "2a", 0, 0, 0], ["Cd", "2b", 0, 0, 0.5], ["Zn", "4d", 0, 0.5, 0.25], ["O", "8i", 0.2293, 0.2293, 0.1334]], "relaxed_in": "r²SCAN", "starting_structure": "a calculated one from the Alexandria database"}, "ground_state": {"method": "r²SCAN", "program": "dft", "energy_above_hull_meV_per_atom": 72, "magnetic_order": "none"}, "notes_on_the_results": {"notes": ["The Born charges, as means over directions and each element's atoms, are 1.86 for Mg, 2.20 for Cd, 2.10 for Zn and −2.06 for O."]}, "run_times": {"this_property": ["r²SCAN DFPT Γ-point phonons, permittivity and Born charges with their ground state (8 atoms, 245 k-points, further k-points of its own for the field's response): 40 s on 16 vCPUs (AMD EPYC)."]}}